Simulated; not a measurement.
{"material": "amorphous Ti₈₄Te₁₆ oxide", "nominal_atomic_percent": {"O": 66.67, "Te": 5.33, "Ti": 28.0}, "how_its_cells_were_made": "The learned potential PET-MAD-S 1.6 cooled 6 melts of about 100 atoms (starting temperature 2900 to 3200 K) at 63 to 71 K/ps, with its pressure corrected to DFT's, to 45% of their starting temperature, and then to 300 K in a few ps. VASP, in r²SCAN+rVV10 without spin, then relaxed each glass's atoms and volume at 0 K. Springs kept the hot anions from pairing. So fast a quench leaves more disorder than a real glass has, and the composition may really crystallise or unmix.", "cell": "Number 6 of 6. One cell's values scatter about the glass's.", "atoms_in_the_cell": {"O": 66, "Te": 5, "Ti": 28}, "structure": {"method": "A learned potential's quench, last relaxed in r²SCAN+rVV10 by our DFT code.", "cubic_cell_side_angstrom": 10.702, "positions_angstrom": {"O": [[7.34, 2.59, 3.07], [9.75, 3.79, 9.73], [9.25, 4.02, 4.11], [2.17, 9.27, 2.03], [4.37, 7.04, 2.31], [8.63, 1.66, 0.29], [3.31, 0.9, 0.85], [1.97, 4.8, 9.63], [6.89, 4.88, 4.94], [0.08, 2.0, 5.59], [1.2, 1.24, 2.57], [6.53, 8.46, 2.57], [4.58, 9.12, 0.84], [9.27, 9.89, 9.5], [1.96, 8.42, 8.17], [8.58, 10.37, 2.54], [0.15, 10.06, 4.44], [8.61, 10.55, 6.9], [7.68, 5.33, 7.33], [7.97, 4.41, 1.15], [0.46, 6.01, 8.25], [3.7, 1.25, 3.57], [3.79, 0.28, 8.3], [5.64, 7.11, 5.19], [2.1, 6.24, 2.13], [4.4, 9.34, 6.14], [5.0, 4.23, 6.84], [4.26, 9.55, 3.74], [10.34, 8.12, 2.63], [6.4, 10.19, 7.65], [3.83, 2.71, 9.55], [0.78, 3.94, 2.85], [5.94, 2.82, 0.47], [9.45, 6.46, 5.67], [7.69, 7.59, 7.18], [3.16, 3.47, 2.17], [3.1, 7.2, 10.25], [10.3, 5.69, 1.25], [5.26, 6.77, 7.78], [6.82, 8.42, 9.34], [5.82, 4.85, 2.46], [8.41, 8.23, 0.93], [2.9, 6.08, 7.1], [7.76, 2.72, 6.64], [6.39, 2.09, 8.51], [1.42, 2.61, 7.99], [6.36, 4.67, 9.3], [5.3, 1.54, 6.09], [8.2, 6.36, 3.31], [6.27, 6.62, 0.12], [8.5, 1.23, 4.94], [10.67, 10.49, 1.02], [1.26, 2.6, 0.18], [5.85, 0.54, 2.24], [4.19, 4.92, 0.54], [0.51, 10.61, 7.27], [9.92, 8.3, 7.71], [6.98, 10.22, 0.25], [0.39, 7.99, 10.26], [3.75, 5.24, 4.47], [1.44, 0.1, 9.53], [8.77, 6.51, 9.41], [2.65, 0.84, 6.0], [7.8, 8.44, 4.7], [10.06, 4.23, 7.04], [6.41, 10.58, 4.75]], "Te": [[9.48, 3.28, 0.83], [0.46, 5.78, 2.96], [2.14, 2.57, 3.55], [5.31, 1.55, 9.97], [4.69, 9.33, 8.0]], "Ti": [[8.71, 10.53, 0.5], [3.14, 7.8, 1.23], [8.18, 9.18, 8.09], [7.51, 4.41, 3.31], [4.24, 10.61, 2.15], [0.49, 9.75, 2.65], [4.42, 5.8, 6.18], [6.36, 8.45, 0.58], [0.45, 9.25, 8.8], [9.35, 3.14, 5.64], [2.89, 3.7, 0.06], [2.01, 0.93, 7.74], [6.07, 4.71, 0.5], [5.82, 8.71, 4.33], [0.46, 4.05, 8.56], [9.67, 7.1, 0.14], [6.54, 3.82, 7.65], [7.63, 6.56, 5.39], [4.19, 0.4, 5.19], [2.19, 6.66, 8.69], [9.46, 6.35, 7.47], [8.4, 8.14, 2.98], [10.12, 0.31, 5.75], [6.73, 6.57, 8.76], [4.02, 5.28, 2.69], [1.52, 0.87, 0.53], [7.37, 0.81, 3.33], [7.02, 0.96, 6.38]]}}, "density": {"method": "The volume that VASP's r²SCAN+rVV10 gave after the learned potential's quench.", "known_error": "It was 4% from the measured density (root mean square) in 45 oxide glasses and dense films.", "g_per_cm3": 4.11}, "thermal_conductivity": {"method": "Calculated by the harmonic theory of Allen and Feldman, in r²SCAN+rVV10 without spin, by our plane-wave PAW DFT code. That relaxed the cell's atoms again at its volume, to 0.003 eV/Å, and found its force constants by perturbation theory, at 500 eV and Γ. They were interpolated to 4×4×4 wavevectors, with the long-ranged forces of the Born charges. A mode's diffusivity sums its couplings to the others by the heat flux, and we gave that sum's delta function a Gaussian's standard deviation of 1.2 meV, which is four spacings of the lower half of the modes. The modes have Bose–Einstein statistics, and the structure is frozen at every temperature. Anharmonicity, the long free paths of sound waves, any electrons' heat and a film's interfaces are left out.", "known_error": "It usually reads low, and it failed its check on films. For about 55 bulk oxide glasses at room temperature, it gave a median 0.8 of the measured value, and 0.65 to 1.1 for eight in ten. About a quarter of those were measured as diffusivities, which we multiplied by our own heat capacities. For 19 oxide and nitride films the median was 0.8 too, but that range was 0.5 to 1.6, and it predicted the changes between one laboratory's films no better than assuming none. In–Zn and In–Ga–Zn oxides read 0.45 to 0.75, and no oxide of Hf or Zr could be checked. Other temperatures are nearly unchecked, and the cold values can be much lower still, as Si₃N₄'s was at 100 K.", "at_300_k_w_per_m_k": 0.988, "along_x_y_and_z_at_300_k_w_per_m_k": [0.952, 1.04, 0.972], "by_temperature_w_per_m_k": {"100 K": 0.447, "150 K": 0.653, "200 K": 0.803, "250 K": 0.91, "300 K": 0.988, "400 K": 1.09, "500 K": 1.14, "600 K": 1.18}}, "dielectric_response": {"method": "Perturbation theory in r²SCAN+rVV10 by our DFT code, on a shifted 2×2×2 mesh, with the ions' part from the harmonic modes at Γ. One soft mode can dominate that part in a cell.", "known_error": "These weren't themselves checked against measurements. In 356 oxide cells both constants were a median 2% above those of a method in VASP, whose static constant erred by about 25% against measured oxides. That one was 1.6 to 1.8 times too high for five of nine films with much La or Zr, and only 0.4 to 0.6 of the four highest measured constants, those of Nb₂O₅, SrTa₂O₆, LaLuO₃ and a bismuth borate.", "electronic_dielectric_constant": 5.25, "static_dielectric_constant": 24.0, "mean_born_charges_e": {"O": -2.6, "Te": 4.68, "Ti": 5.29}}, "run_times": ["r²SCAN+rVV10 relaxation, perturbation theory with a field and Allen–Feldman sums in our DFT code (99 atoms): 542 s on 16 vCPUs (AMD EPYC)."]}